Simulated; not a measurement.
{"formula": "K3Co2O4", "space_group": "C2/c", "property": "relaxed structure and formation energy", "method": {"name": "r²SCAN+U (U = 2.3 eV on Co)", "program": "dft", "known_error": "On oxides and halides with a U in our tests, it missed measured formation enthalpies by 0.03 eV per atom and volumes by 1% on average. Its competing phases and elements may have used any of our builds. Put on one zero, their energies agreed within 0.13 meV per atom in nine of ten, but about one magnetic run in fifty ended in another state."}, "notes": ["A learned potential took the relaxation's first steps, and DFT finished it. No distortion of lower symmetry was looked for, except any that an order of spins or orbitals brings, so the crystal may be unstable against one.", "The hull is built from a list of measured and predicted phases of these elements, in the same method. Most of those were relaxed by a learned potential and then loosely by DFT, which in a few left the potential's cell as it was.", "The energies of the metals with a U, and of O₂, F₂ and Cl₂, each have a shift that is fitted to measured formation enthalpies.", "A label such as K1 counts that element's sites, in the structure's order.", "The formation energy is relative to bcc K, Co's fitted energy and O₂'s fitted energy.", "In our tests on oxides, the gap in r²SCAN with a U missed measured ones by 0.5 eV on average, and was about as often too wide as too narrow.", "r²SCAN+U can choose the wrong magnetic order, or give one to a crystal that really has none.", "With a U, an order of the d orbitals can distort a crystal far more than it really does."], "caution": "Some of these results are doubtful; see the notes after them.", "structure": {"cell": {"a": 6.084, "b": 9.137, "c": 10.565, "beta": 90.83}, "sites": [["K", "4e", 0, 0.2978, 0.25], ["K", "8f", 0.0039, 0.3523, 0.5718], ["Co", "4a", 0, 0, 0], ["Co", "4e", 0, 0.9328, 0.25], ["O", "8f", 0.2004, 0.0733, 0.8859], ["O", "8f", 0.2056, 0.0662, 0.6134]], "relaxed_in": "r²SCAN+U (U = 2.3 eV on Co)", "before_relaxation": {"source": "a guess, made by putting other elements into another crystal's structure, and relaxing or resizing it with learned potentials", "space_group": "Cmcm", "cell": {"a": 6.074, "b": 9.076, "c": 10.503}, "sites": [["K", "4c", 0, 0.2929, 0.25], ["K", "8f", 0, 0.3503, 0.5709], ["Co", "4a", 0, 0, 0], ["Co", "4c", 0, 0.9402, 0.25], ["O", "16h", 0.202, 0.0647, 0.6185]]}}, "values": {"formation_energy_eV_per_atom": -1.404, "energy_above_hull_meV_per_atom": 12, "band_gap_eV": 1.59, "gap_is_direct": false, "least_direct_gap_eV": 1.72, "density_g_per_cm3": 3.38, "volume_Å3_per_atom": 16.31, "magnetic_order": "ferromagnetic", "kind_of_order_is_decided_in_this_method": false, "net_moment_μB_per_formula_unit": 3.0, "dimensions_of_bonding": 3, "is_polar": false, "nearest_neighbours_Å": {"Co–O": 1.82, "K–O": 2.6}, "neighbours": {"K1": "4 O (2 at 2.60 and 2 at 2.62 Å) [KO₄, all to one side, with angles of 67, 88, 123 and 127°]", "K2": "6 O at 2.71 to 2.92 Å", "Co1": "4 O (2 at 1.82 and 2 at 1.85 Å) [CoO₄ square, angles 85 to 95°]", "Co2": "4 O (2 at 1.87 and 2 at 1.92 Å) [CoO₄ square, angles 81 to 99°]", "O1": "2 Co at 1.85 and 1.87 Å (93° apart) and 4 K at 2.62 to 2.87 Å", "O2": "2 Co at 1.82 and 1.92 Å (93° apart) and 4 K at 2.60 to 2.92 Å"}, "shortest_distances_of_other_pairs_Å": {"Co–Co": 2.71, "K–K": 3.1, "K–Co": 3.21}, "lowest_mixture_of_other_formulas": [{"formula": "K3CoO3", "space_group": "C2/m", "share_of_atoms": 0.778, "formation_energy_eV_per_atom": -1.468, "structure_is_by_analogy": true}, {"formula": "CoO", "space_group": "P6_3mc", "share_of_atoms": 0.222, "formation_energy_eV_per_atom": -1.233, "structure_is_from": "the Materials Project"}], "energy_above_that_mixture_meV_per_atom": 12}, "notes_on_the_results": {"notes": ["The crystal's relaxation began in space group Cmcm with 18 atoms in the primitive cell, and didn't keep that symmetry.", "Through its 4 O, each Co shares edges with 2 Co. That count leaves out K.", "The CoO in the mixture lies 4 meV per atom below its usual form, which is in space group Fm-3m (COD 1533087).", "No other structure of this formula was found to lie lower.", "The magnetic order is undecided, since the lowest states are too close to rank with confidence.", "The gap depends on the order: in r²SCAN+U and on the same k-points, another state, with opposed spins and no net moment, has a gap that is 0.11 eV wider.", "Occupations of the d shells' natural orbitals, out of 1 for each spin, with U = 2.3 eV on Co: Co1, majority 1.00 × 3, 0.95, 0.56 and minority 0.99, 0.94, 0.41, 0.20, 0.15; Co2, majority 1.00 × 2, 0.99, 0.91, 0.37 and minority 0.98, 0.97, 0.90, 0.26, 0.08.", "The electrons with a U may settle in several states, and this is the lowest that a search found in this cell. The orbitals with a U have less symmetry than the starting structure, and the atoms were free to follow.", "The band gap runs from the top of the valence bands at Γ in the minority spin to the bottom of the conduction bands at a point near k = (0.5, 0, 0) in the other. The least direct gap within one spin lies at Γ. Here k is in the reciprocal axes of the conventional cell."]}, "run_times": {"relaxation_and_ground_state": ["The learned potential PET-OMat, first guess at the structure, which DFT may not use (18 atoms): 9 s on 4 vCPUs (Intel Xeon).", "r²SCAN+U single point, 16 runs (18 atoms): from 8 s (24 k-points, light settings) to 44 s (32 k-points, spin-polarised) on 4 vCPUs (Intel Xeon), summing to 6.2 min.", "r²SCAN+U single point, 7 runs (36 atoms, spin-polarised, light settings): from 10 s (12 k-points) to 27 s (18 k-points) on 16 vCPUs (Intel Xeon), summing to 1.9 min.", "r²SCAN+U search for the lowest filling of the orbitals, 4 runs (18 atoms, 12 k-points, spin-polarised, light settings): 35 s to 6.7 min each on 4 vCPUs (Intel Xeon), summing to 13 min.", "r²SCAN+U relaxation, 6 runs (spin-polarised): from 13 s (18 atoms, 32 k-points, 4 steps) to 86 s (36 atoms, 64 k-points, 2 steps) on 16 vCPUs (Intel Xeon), summing to 3.7 min.", "r²SCAN+U single point with band energies, 2 runs (18 atoms, 128 k-points, spin-polarised): 25 s (bands at 24 k-points) and 43 s (bands at 76 k-points) on 16 vCPUs (Intel Xeon).", "Together these used 3.1 vCPU-hours."]}}